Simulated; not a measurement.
{"formula": "BiCo2F9", "space_group": "C2", "property": "band gap", "method": {"name": "HSE06, without phonons or spin–orbit coupling, but for the values that name the coupling", "program": "dft", "known_error": "In our tests on 44 magnetic insulators of 3d metals, HSE06 missed the measured gap, mostly an edge of absorption, by 0.7 eV on average, and was usually too wide."}, "notes": ["Excitations within a partly filled d shell can absorb light far below this gap.", "That is with the moments along c, and is only an estimate, since a magnet's band edges may be other states in the two methods.", "Coordinates of k are in the reciprocal axes of the conventional cell.", "The remaining notes are on the crystal's structure and ground state.", "r²SCAN+U can choose the wrong magnetic order, or give one to a crystal that really has none.", "With a U, an order of the d orbitals can distort a crystal far more than it really does."], "caution": "The crystal's structure or ground state is in some doubt; see the notes after the results.", "structure": {"cell": {"a": 8.575, "b": 5.222, "c": 7.346, "beta": 90.66}, "sites": [["Bi", "2a", 0, 0, 0], ["Co", "4c", 0.1688, 0.4986, 0.3539], ["F", "2b", 0, 0.6259, 0.5], ["F", "4c", 0.0213, 0.3375, 0.2079], ["F", "4c", 0.1612, 0.7841, 0.1806], ["F", "4c", 0.1749, 0.8499, 0.8032], ["F", "4c", 0.1907, 0.1859, 0.5063]], "relaxed_in": "r²SCAN+U (U = 2.3 eV on Co)", "starting_structure": "a calculated one, made by putting other elements into a structure from the Materials Project or the Crystallography Open Database and relaxing it with the learned potential PET-OMat"}, "values": {"band_gap_eV": 3.32, "gap_type": "direct", "valence_top_at": "zone-boundary point k = (0.5, 0.5, 0)", "conduction_bottom_at": "zone-boundary point k = (0.5, 0.5, 0)", "least_direct_gap_eV": 3.32, "band_gap_with_spin_orbit_eV": 3.28, "sizes_of_the_largest_moments_within_atomic_spheres_μB": {"Co": 3.18, "F": 0.13}}, "ground_state": {"method": "r²SCAN+U", "program": "dft", "energy_above_hull_meV_per_atom": 44, "band_gap_eV": 2.01, "band_gap_with_spin_orbit_eV": 1.97, "magnetic_order": "antiferromagnetic"}, "notes_on_the_results": {"notes": ["The conduction bands are as low at the zone-boundary point k = (1, 0, −0.5), to within 0.01 eV.", "The gap with spin–orbit coupling is HSE06's, less the 0.04 eV that the coupling takes from the gap in r²SCAN+U on this structure.", "The remaining notes are on the crystal's structure and ground state.", "The crystal's relaxation began in space group P321 with 12 atoms in the primitive cell, and didn't keep that symmetry."]}, "run_times": {"this_property": ["HSE06 single point with band energies (12 atoms, 48 k-points, bands at 3 k-points, spin-polarised): 90 s on 16 vCPUs (AMD EPYC)."]}}